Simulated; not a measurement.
{"formula": "HfNbZn6", "space_group": "P4/mmm", "property": "orbital make-up of the electronic states", "method": {"name": "r²SCAN, with Löwdin's projections of the states", "program": "our DFT code", "known_error": "In our tests on 61 crystals, our DFT code and VASP agreed within 0.05 eV on a centre and 1 point on a share nine times in ten, but another choice of orbitals often changes a share by 10 to 60% of itself, and typically moves a centre by 0.1 eV, or by 0.3 for an early metal's d and 0.7 for a metal's p."}, "notes": ["Our DFT code projects the states on free atoms' orbitals, made orthogonal by Löwdin's method, and our own script averages over energy, so counts and shares are approximate.", "A shell's centre is the mean energy of the middle 80% of its filled states, over all its element's atoms, and its marks are the means around their 10% and 90% points. Its count includes its share of the bonds, so a formally empty shell has one too.", "In our tests against measurement (in arXiv:1505.05245 and arXiv:2007.11150), r²SCAN put the d states of Zn and Cd 1.6 to 3.2 eV too high.", "Energies are from the Fermi level, and states are counted down to −17 eV. A shell may have gaps between its marks, so its centre is a mean and needn't be a level. Weight in a distant band can pull a mark far out, and the centre too.", "Densities of states are of both spins, and are converged to about 5%, except beside narrow peaks and in dips. Those at the Fermi level are averaged over about 0.1 eV, so beside a steep edge they take in its tail.", "The rest of the states lies in shells that aren't named, such as most elements' outer s, or in no orbital, as between the atoms. Most metals' empty p shells aren't projected on, so their neighbours' counts and shares take in part of that weight.", "These states are calculated without spin–orbit coupling, which would split Hf 5d."], "structure": {"cell": {"a": 3.951, "c": 7.894}, "sites": [["Hf", "1a", 0, 0, 0], ["Nb", "1b", 0, 0, 0.5], ["Zn", "1c", 0.5, 0.5, 0], ["Zn", "1d", 0.5, 0.5, 0.5], ["Zn", "4i", 0, 0.5, 0.2564]], "relaxed_in": "r²SCAN", "starting_structure": "a calculated one from the Alexandria database"}, "values": {"filled_shells": {"Hf 5d": {"electrons_per_atom": 4.1, "centre_eV": -1.79, "lower_mark_eV": -6.2, "upper_mark_eV": -0.3}, "Nb 4d": {"electrons_per_atom": 5.3, "centre_eV": -1.61, "lower_mark_eV": -5.5, "upper_mark_eV": -0.3}, "Zn 3d": {"electrons_per_atom": 9.9, "centre_eV": -7.11, "lower_mark_eV": -7.6, "upper_mark_eV": -6.6}}, "states_at_the_fermi_level_per_eV_per_atom": 0.45, "mean_states_per_eV_per_atom_in_ranges_from_the_fermi_level": {"−1.5 to 0 eV": 0.66, "−0.3 to 0 eV": 0.52, "0 to 0.3 eV": 0.38, "0 to 1.5 eV": 0.27}, "shares_at_the_fermi_level_percent": {"Hf 5d": 40, "Nb 4d": 34, "Zn 3d": 3, "the rest": 24}, "states_at_the_fermi_level_per_eV_per_atom_of_its_element": {"Hf 5d": 1.43, "Nb 4d": 1.2, "Zn 3d": 0.015}}, "ground_state": {"method": "r²SCAN", "program": "our DFT code", "energy_above_hull_meV_per_atom": 15, "magnetic_order": "none"}, "notes_on_the_results": {"notes": ["Within 1.5 eV of the Fermi level the density of states, per eV and atom and averaged over about 0.1 eV, is highest (0.95) at −0.85 eV. It stays above half of that from −1.33 to −0.03 eV. Within 1.5 eV of the Fermi level it is lowest (0.22) at +0.65 eV."]}, "run_times": {"this_property": ["Our DFT code, r²SCAN single point with density of states (8 atoms, 405 k-points, 2,601-point k-mesh for the density of states): 14 s on 16 vCPUs (AMD EPYC)."]}}